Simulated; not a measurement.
{"property": "migration barrier, by several methods", "host": "MoS2", "host_structure": "bulk 2H", "defect": "interstitial Al", "charge": 1, "unpaired_electrons": 0, "definition": "The highest point of the lowest path that was found on which the guest can travel without end in at least one direction, counted from the defect's lowest form (a form is a relaxed local minimum), at a fixed charge and spin. As for diffusion in equilibrium, the path needn't pass through that form, though a guest that starts there has to get out of it first. The guest may take a host atom's site while that atom stays beside it (within 3.3 Å for the lowest form, unless the path has a lower one, and about 4.7 Å on the way, or 0.3 Å more in the larger cell). It leaves out the energy to form the defect, and any trapping at others. That path is r²SCAN's, for travel within the (0 0 1) plane. A rough first look in r²SCAN tried the charges +3 and +1. This one was taken as the lowest of those over part of the gap. It needn't be the stable one at a given Fermi level.", "in_every_method": "The structures are r²SCAN's, in fixed supercells on the host's measured lattice (Physical Review B 65, 092105, 2002), and the other methods' values are at those. A method shares the doubts of those that it builds on. There is no zero-point, thermal or spin–orbit term, and the two functionals have no added dispersion term. The values are for supercells with no spin polarisation, and a state with opposite moments on two parts of the defect can be lower. A charged cell has a uniform background, and no correction, which would nearly cancel in a barrier.", "check_against_measurements": "Only the two functionals were set against measurements of anything like this defect. The search can miss a lower form or path, which no later method would mend, and a measured barrier can include trapping or be along a harder direction.", "methods": [{"method": "r²SCAN", "program": "dft", "how": "Plane-wave PAW DFT, on the host's measured lattice (Physical Review B 65, 092105, 2002), with the supercell fixed and all atoms free, but for one far atom in each layer, whose two coordinates along the layer were fixed to keep the layers in register. Forms were relaxed from many starts and joined by climbing-image elastic bands, in r²SCAN at 420 eV, in 72 sites with one mean-value k-point. The search then went on from its low forms and hops in 192 sites with one mean-value k-point. In all it took 118 relaxations and 71 bands in r²SCAN. r²SCAN's barrier is from single points on the deciding structures, at 520 eV with 2×2×2 k-points. Those runs were made earlier, and aren't among the times below.", "known_error": "It missed 10 loosely measured barriers of interstitials, most in nitrides, by 0.43 eV on average (at worst 1.15 too low).", "barrier_eV": 1.39}, {"method": "HSE06", "program": "dft", "how": "r²SCAN's value, plus the change from r²SCAN to HSE06 in self-consistent single points, in 72 sites at 520 eV with one mean-value k-point.", "known_error": "With its own structures it did about as well as r²SCAN on those.", "barrier_eV": 1.33}, {"method": "RPA+ on r²SCAN's orbitals", "program": "dft", "how": "r²SCAN's value, plus the change from r²SCAN to exact exchange with random-phase correlation and a local short-range correction, evaluated once on r²SCAN's orbitals. That is for the whole cell of 72 sites at 500 eV, without the cores' correlation, at the one k-point (½, ½, 0).", "known_error": "It wasn't checked on this sort of defect, and was no nearer than r²SCAN to other guests' measured barriers. Another k-point moved its change by up to 0.24 eV in a test with a small gap, and by 0.03 or less in four others.", "doubts": ["Some of these results are doubtful; see the notes after them."], "barrier_eV": 1.32, "each_run_with_its_scf": ["25.0 minutes on 32 vCPUs, with 23 GiB", "28.4 minutes on 32 vCPUs, with 23 GiB"], "notes_on_the_results": {"doubts": ["r²SCAN's gap at that k-point is only 0.43 eV in one structure, and the RPA is unsure at small gaps."]}}, {"method": "RPA+ on HSE06's orbitals", "program": "dft", "how": "HSE06's value, plus the change from HSE06 to exact exchange with random-phase correlation and a local short-range correction, evaluated once on HSE06's orbitals. That is for the whole cell of 72 sites at 500 eV, without the cores' correlation, at the one k-point (½, ½, 0).", "known_error": "It wasn't checked on this sort of defect, and was no nearer than r²SCAN to other guests' measured barriers. Other k-points moved its change by up to 0.05 eV in five hops in Si and Ge.", "doubts": ["Some of these results are doubtful; see the notes after them."], "barrier_eV": 1.32, "each_run_with_its_scf": ["34.3 minutes on 32 vCPUs, with 29 GiB", "28.3 minutes on 32 vCPUs, with 29 GiB"], "notes_on_the_results": {"doubts": ["The program warned of gap_may_close, as given below."]}}, {"method": "CCSD(T) embedded in RPA+", "program": "dft", "how": "The value in RPA+ on HSE06's orbitals, plus the change when coupled cluster with singles, doubles and perturbative triples replaces it for 56 electrons on and around 1 Al and 7 S, in the same cell and at the same k-point. It keeps about 8 to 11 virtual natural orbitals for each occupied one, with an MP2 correction for more. The rest of the crystal stays in RPA+.", "known_error": "It wasn't checked on this sort of defect, and was no nearer than r²SCAN to other guests' measured barriers. A larger region or more virtual orbitals moved it by up to 0.03 eV in five simple closed-shell hops.", "doubts": ["Some of these results are doubtful; see the notes after them."], "barrier_eV": 1.32, "each_run_with_its_scf_and_rpa": ["66.5 minutes on 32 vCPUs, with 39 GiB", "69.5 minutes on 32 vCPUs, with 39 GiB"], "notes_on_the_results": {"doubts": ["The program warned of embedding_orbital_count_uncertain and gap_may_close, as given below."]}}], "warnings_in_those_runs": {"gap_may_close": "In an SCF for embedding: The band gap may be spurious or overestimated because this calculation uses exact exchange with too few k-points.", "correlation_precision": "With these settings, the correlated method runs partly below double precision.", "embedding_orbital_count_uncertain": "The ccsd_t region doesn't have a well-defined number of occupied orbitals, so its energy can jump between runs."}, "structures": {"about": "r²SCAN's places in the smaller cell, in Å, of the atoms near the change, at the minimum and then at the saddle, where like atoms are paired by nearness. The saddle needn't lie beside the minimum, so the arrows needn't show a single hop, and an atom's periodic image may be nearer to the guest than the place that is shown. A star marks CCSD(T)'s region.", "unit_cell_ang": [[3.169, 0.0, 0.0], [-1.585, 2.744, 0.0], [0.0, 0.0, 12.324]], "supercell_ang": [[9.507, 5.489, 0.0], [0.0, -10.978, 0.0], [0.0, 0.0, -12.324]], "atoms": ["Al* 0.00 0.00 0.00 → 1.12 -0.65 -0.28", "S* 1.59 -0.92 1.55 → 1.66 -0.96 1.82", "S* 1.57 0.92 -1.55 → 1.55 1.05 -1.63", "S* -0.01 -1.82 -1.55 → -0.13 -1.87 -1.63", "S* 0.01 1.82 1.55 → 0.03 1.79 1.58", "S* -1.58 -0.92 1.55 → -1.53 -0.93 1.58", "S* -1.60 0.92 -1.55 → -1.61 0.94 -1.56", "S* 3.17 -1.83 -1.56 → 3.06 -1.76 -1.51", "Mo 1.58 -0.91 -3.12 → 1.51 -0.87 -3.18"]}, "run_times": ["r²SCAN single point, in the DFT code, 2 runs (73 atoms): 12 to 13 s each on 16 vCPUs (AMD EPYC).", "HSE06 single point, in the DFT code, 2 runs (73 atoms): 62 to 88 s each on 16 vCPUs (AMD EPYC).", "RPA+ single point on r²SCAN's orbitals, in the DFT code, 2 runs (73 atoms): 1,502 to 1,707 s each on 32 vCPUs (AMD EPYC).", "RPA+ single point on HSE06's orbitals, in the DFT code, 2 runs (73 atoms): 1,700 to 2,061 s each on 32 vCPUs (AMD EPYC).", "CCSD(T) within RPA+ single point on HSE06's orbitals, in the DFT code, 2 runs (73 atoms): 3,989 to 4,173 s each on 32 vCPUs (AMD EPYC)."]}